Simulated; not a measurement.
{"formula": "Ce2CuScS5", "space_group": "Cmc2_1", "property": "effective masses", "method": {"name": "r²SCAN without spin–orbit coupling or phonons, as the bare bands' conductivity masses, averaged over each edge's carriers at 300 K", "program": "The DFT code and BoltzTraP2 26.3.1", "known_error": "We have no test on magnets or on bands as narrow as its holes', whose masses depend strongly on the functional, and whose real carriers often hop as small polarons."}, "notes": ["A carrier's mass is the harmonic mean over directions.", "The distance to the next band is the least at one k-point, among the states within 0.1 eV of the edge.", "The masses are averaged over magnetic domains.", "A density-of-states mass is that of one band with both spins which would hold as many carriers.", "The moments are held in their order, which a real crystal may have lost at 300 K. Another order, even of nearly the same energy, can halve or double a heavy mass.", "Coordinates of k are in the reciprocal axes of the conventional cell.", "The remaining notes are on the crystal's structure and ground state.", "r²SCAN leaves the 4f electron of trivalent Ce at the Fermi level, which can make an insulator a metal. A partly filled 4f shell has several states in r²SCAN, and a calculation can end in one that is up to 0.1 eV per atom above the lowest.", "Beside the open 4f shell of trivalent Ce, Eu or Yb, the gap in r²SCAN usually opens at the 4f levels, and was 4 to 8 times too narrow in our tests on five oxides.", "r²SCAN can choose the wrong magnetic order, or give one to a crystal that really has none."], "caution": "Some of these results are doubtful; see the notes after them.", "structure": {"cell": {"a": 3.883, "b": 16.552, "c": 11.576}, "sites": [["Ce", "4a", 0, 0.111, 0], ["Ce", "4a", 0, 0.1261, 0.3761], ["Cu", "4a", 0, 0.4387, 0.2382], ["Sc", "4a", 0, 0.1934, 0.6757], ["S", "4a", 0, 0.0464, 0.6351], ["S", "4a", 0, 0.2897, 0.0236], ["S", "4a", 0, 0.3089, 0.3284], ["S", "4a", 0, 0.3517, 0.684], ["S", "4a", 0, 0.4977, 0.911]], "relaxed_in": "r²SCAN", "starting_structure": "a calculated one from the Alexandria database"}, "values": {"electron_mass_mₑ": 1.3, "electron_masses_by_direction_mₑ": {"along a": 0.98, "along c": 1.3, "along b": 2.1}, "electron_density_of_states_mass_mₑ": 1.2, "effective_density_of_conduction_states_at_300_K_per_cm3": 3.3e+19, "conduction_bottom_at": "zone-boundary point k = (0, 1, 0)", "distance_to_the_next_conduction_band_of_its_spin_eV": 0.31, "distance_to_the_conduction_bottom_of_the_other_spin_eV": 0.04, "hole_mass_mₑ": 13, "hole_masses_by_direction_mₑ": {"along a": 5.7, "along b": 30, "along c": 41}, "hole_density_of_states_mass_mₑ": 6.4, "effective_density_of_valence_states_at_300_K_per_cm3": 4e+20, "valence_top_at": "zone-boundary point k = (0, 1, 0)", "distance_to_the_next_valence_band_of_its_spin_eV": 0.0, "distance_to_the_valence_top_of_the_other_spin_eV": 0.12}, "ground_state": {"method": "r²SCAN", "program": "dft", "energy_above_hull_meV_per_atom": 4, "magnetic_order": "ferrimagnetic", "kind_of_order_is_decided_in_this_method": false}, "notes_on_the_results": {"notes": ["HSE06 puts the valence top at Γ, so the holes' masses may differ from these.", "The gap of these bands, 0.26 eV, is well under HSE06's, 0.84, so their edges may be other states than the real ones, or have other shapes.", "The conduction band may be cerium's 4f, which r²SCAN misplaces.", "The remaining notes are on the crystal's structure and ground state.", "The magnetic order is undecided, since the lowest states are too close to rank with confidence.", "A distortion to a lower symmetry shifts atoms by up to 0.01 Å, which is averaged out in the structure that is given."]}, "run_times": {"this_property": ["r²SCAN single point with band energies, 6 runs (18 atoms, 120 k-points, spin-polarised): from 2.0 min (bands at 1 k-point) to 5.8 min (bands at 320 k-points) on 16 vCPUs (Intel Xeon), summing to 24 min.", "BoltzTraP2, band interpolation and Boltzmann transport (18 atoms, 12 bands, 516 irreducible k-points): 10 s on 4 vCPUs (AMD EPYC).", "Together these used 6.5 vCPU-hours."]}}